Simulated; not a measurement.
{"formula": "CsK4AuBi2", "space_group": "P6_3/mmc", "property": "Bader charges", "method": {"name": "r²SCAN+rVV10, with Bader's analysis of the density", "program": "our DFT code", "known_error": "In our tests on over 100 crystals, our DFT code's and VASP's mean charges of an element differed by 0.01 e in the median, and by about 0.3 e at most, in perchlorates, where our DFT code's match a calculation with all the electrons."}, "notes": ["A Bader charge is not an oxidation state: in a salt it's usually smaller, and in an alloy it also counts how the atoms share the space.", "Our own script averages the atoms' charges, and gives any maximum of the density on a bond between two like atoms of a non-metal or metalloid to those atoms.", "The values leave out spin–orbit coupling.", "The remaining notes are on the crystal's structure and ground state.", "The ground state's two gaps alone don't show whether spin–orbit coupling has inverted the bands.", "Without spin–orbit coupling, the gap in r²SCAN+rVV10 of a compound of Pb, Bi or Po can be far wider than the real one, as it is in PbTe and Bi₂Te₃.", "With spin–orbit coupling a gap in r²SCAN+rVV10 is usually too narrow, unless the bands are inverted, so it needn't be nearer the real one than the gap without."], "structure": {"cell": {"a": 6.1, "c": 20.822}, "sites": [["Cs", "2c", "1/3", "2/3", 0.25], ["K", "4e", 0, 0, 0.1471], ["K", "4f", "1/3", "2/3", 0.0502], ["Au", "2d", "1/3", "2/3", 0.75], ["Bi", "4f", "1/3", "2/3", 0.6182]], "relaxed_in": "r²SCAN+rVV10", "starting_structure": "a calculated one, made by putting other elements into a structure from the Materials Project or the Crystallography Open Database and relaxing it with the learned potential PET-OMat"}, "values": {"mean_charges_e": {"Cs": 0.69, "K": 0.72, "Au": -0.83, "Bi": -1.38}, "mean_basin_volumes_Å3": {"Cs": 41.8, "K": 27.3, "Au": 40.2, "Bi": 69.6}}, "ground_state": {"method": "r²SCAN+rVV10", "program": "our DFT code", "energy_above_hull_meV_per_atom": 23, "magnetic_order": "none"}, "run_times": {"this_property": ["Our DFT code, r²SCAN+rVV10 single point with Bader charges (16 atoms, 72 k-points): 62 s on 4 vCPUs (Intel Xeon)."]}}